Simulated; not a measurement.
{"formula": "WMoSe4", "space_group": "P-6m2", "property": "Pockels effect", "method": {"name": "r²SCAN perturbation theory for χ⁽²⁾, the Raman tensors and the Born charges, and r²SCAN+rVV10 finite displacements for the vibrations at Γ, in a clamped cell at 0 K and at low optical frequency", "program": "The DFT code, with our own scripts for combining those by Veithen, Gonze and Ghosez's formula", "known_error": "In our tests on three crystals whose gaps in r²SCAN are under 1.5 eV, CdSe's r was 0.9 times the measured one, GaAs's 1.4 times, and CuCl's had the wrong sign."}, "notes": ["r is in Voigt's notation, with x along a and z along c. Symmetry gives the entries that aren't listed, and all change sign in the inverted crystal.", "Each largest value is over all polarisations of the light and directions of the field. The field's sense, which isn't given, is the one that makes r positive, and its parts' signs follow that.", "A field E changes the refractive index n by −n³rE/2.", "The values leave out spin–orbit coupling."], "caution": "The crystal's structure or ground state is in some doubt; see the notes after the results.", "values": {"largest_r_pm_per_V": 0.26, "largest_n3r_pm_per_V": 15.7, "largest_n3r_over_the_permittivity_along_the_field_pm_per_V": 1.02, "of_the_largest_r": {"light_polarised": "along a", "field": "at θ = 90° from z and φ = 90° from x", "electrons_part_pm_per_V": 0.17, "ions_part_pm_per_V": 0.1, "clamped_permittivity_along_the_field": 15.5, "vibrations_that_give_most": [{"frequency_cm-1": 287, "part_pm_per_V": 0.07, "kinetic_energy": "62% on Mo and 38% on Se"}, {"frequency_cm-1": 248, "part_pm_per_V": 0.04, "kinetic_energy": "54% on Se and 46% on W"}]}, "of_the_largest_n3r_over_the_permittivity": {"light_polarised": "along a", "field": "at θ = 59° from z and φ = 90° from x", "refractive_index": 3.897, "r_pm_per_V": 0.23, "electrons_part_pm_per_V": 0.14, "ions_part_pm_per_V": 0.08, "clamped_permittivity_along_the_field": 13.2, "vibrations_that_give_most": [{"frequency_cm-1": 287, "part_pm_per_V": 0.06, "kinetic_energy": "62% on Mo and 38% on Se"}, {"frequency_cm-1": 248, "part_pm_per_V": 0.03, "kinetic_energy": "54% on Se and 46% on W"}]}, "r_pm_per_V": {"r22": 0.26}, "electrons_parts_pm_per_V": {"r22": 0.17}, "ions_parts_pm_per_V": {"r22": 0.1}, "refractive_indices_for_light_polarised": {"across c": 3.897, "along c": 2.56}}, "structure": {"cell": {"a": 3.305, "c": 13.125}, "sites": [["W", "1a", 0, 0, 0], ["Mo", "1d", "1/3", "2/3", 0.5], ["Se", "2h", "1/3", "2/3", 0.1267], ["Se", "2i", "2/3", "1/3", 0.3737]], "relaxed_in": "r²SCAN+rVV10", "starting_structure": "a calculated one from the Open Quantum Materials Database"}, "ground_state": {"method": "r²SCAN+rVV10", "program": "dft", "energy_above_hull_meV_per_atom": 3, "magnetic_order": "none"}, "notes_on_the_results": {"notes": ["The electrons' response keeps r²SCAN's own gap, which is about 1.2 eV on its k-mesh, though a mesh can miss the band edges. The cell is clamped, as above its acoustic resonances, so the part that a piezoelectric strain adds is left out.", "The product n³r is largest for about the same light and field as r.", "The remaining notes are on the crystal's structure and ground state.", "The crystal's relaxation began in space group Amm2 with 6 atoms in the primitive cell, and ended within 0.03 Å of the higher symmetry of space group P-6m2.", "At its size, the gap in r²SCAN+rVV10 is typically 20 to 40% too narrow, by our tests, and can be under half the real one."]}, "run_times": {"this_property": ["r²SCAN DFPT Raman tensors and χ⁽²⁾ with their ground state (6 atoms, 98 k-points, 363-point k-mesh for the density and further k-points of its own for the field's response): 2.7 min on 16 vCPUs (AMD EPYC).", "r²SCAN+rVV10 finite-difference Γ-point phonons with their ground state (6 atoms, 200 k-points): 58 s on 16 vCPUs (AMD EPYC).", "r²SCAN DFPT permittivity and Born charges with their ground state (6 atoms, 200 k-points, further k-points of its own for the field's response): 37 s on 16 vCPUs (AMD EPYC).", "Together these used 68 vCPU-minutes."]}}